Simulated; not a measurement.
{"formula": "ZnMoO4", "space_group": "C2/m", "property": "band gap", "method": {"name": "HSE06, without phonons or spin–orbit coupling, but for the values that name the coupling", "program": "dft"}, "notes": ["Coordinates of k are in the reciprocal axes of the conventional cell."], "caution": "The crystal's structure or ground state is in some doubt; see the notes after the results.", "values": {"band_gap_eV": 4.93, "gap_type": "indirect", "valence_top_at": "zone-boundary point k = (1, 0, 0)", "conduction_bottom_at": "Γ", "least_direct_gap_eV": 5.03, "least_direct_gap_at": "zone-boundary point k = (1, 0, 0)", "band_gap_with_spin_orbit_eV": 4.92}, "measured": ["Measured on ZnMoO4 (wolframite, P2/c): band gap 3.22 eV."], "structure": {"cell": {"a": 10.301, "b": 9.296, "c": 7.025, "beta": 107.1}, "sites": [["Zn", "4g", 0, 0.1811, 0], ["Zn", "4i", 0.2025, 0, 0.3574], ["Mo", "4h", 0, 0.2496, 0.5], ["Mo", "4i", 0.2695, 0, 0.904], ["O", "4i", 0.141, 0, 0.0393], ["O", "4i", 0.1982, 0, 0.6435], ["O", "8j", 0.0414, 0.1526, 0.3026], ["O", "8j", 0.1347, 0.3444, 0.029], ["O", "8j", 0.1418, 0.3553, 0.6091]], "relaxed_in": "r²SCAN", "starting_structure": "a guess, made by putting other elements into another crystal's structure, and relaxing or resizing it with learned potentials"}, "ground_state": {"method": "r²SCAN", "program": "dft", "energy_above_hull_meV_per_atom": 14, "band_gap_eV": 3.83, "magnetic_order": "none"}, "notes_on_the_results": {"notes": ["The gap with spin–orbit coupling is HSE06's, less the 0.01 eV that the coupling takes from the gap in r²SCAN on this structure.", "The remaining notes are on the crystal's structure and ground state.", "The crystal lies 14 meV per atom above another structure of this formula, one from the Materials Project in space group P2/c.", "Another structure of this formula, a measured one (COD 1528282) in space group P-1, lies 13 meV per atom below the crystal."], "on_the_method": {"known_error": "In our tests on 35 oxides of early transition metals to which it gave over 4 eV, HSE06's gap was always wider than the measured one, mostly an edge of absorption, by 1.0 eV on average."}}, "run_times": {"this_property": ["HSE06 single point with band energies (24 atoms, 18 k-points, bands at 6 k-points): 26 s on 16 vCPUs (AMD EPYC).", "r²SCAN+SOC single point with band energies (24 atoms, 36 k-points, with a search for the band edges over many further k-points): 24 s on 16 vCPUs (Intel Xeon).", "Together these used 13 vCPU-minutes.", "Of these, the runs added for a study of the band edges with spin–orbit coupling (methods run: r²SCAN+SOC) used 6.4 vCPU-minutes.", "A calculation may also rest on runs that weren't added for it."]}}